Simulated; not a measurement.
{"formula": "CeRu2Si2", "space_group": "I4/mmm", "property": "a calculation that gave no result", "of": "relaxed structure and ground state", "method": {"name": "vdW-DF3-opt2", "program": "VASP 6.6.1", "in_general": "The crystal is relaxed with density functional theory in VASP, a plane-wave PAW code, using vdW-DF3-opt2, a nonlocal van der Waals functional, with spin. DFT starts from a learned potential's guess (PET-MAD or PET-OMat) where that lies near the starting structure, and from the starting structure too where the guess goes far. A few collinear magnetic orders are tried wherever a moment survives, and the relaxation keeps the starting symmetry unless such an order lowers it. All this is at 0 K, for perfectly ordered crystals, without zero-point energy, spin–orbit coupling or a Hubbard U. VASP gives the energies, forces and stresses, and our own optimiser moves the atoms and the cell, with the stress corrected for the finite cutoff."}, "notes": ["Its times may leave out other runs that it had begun."], "structure": {"relaxed_in": null, "starting_structure": "a measured one from the Crystallography Open Database", "before_relaxation": {"space_group": "I4/mmm", "cell": {"a": 4.185, "c": 9.794}, "sites": [["Ce", "2a", 0, 0, 0], ["Ru", "4d", 0, 0.5, 0.25], ["Si", "4e", 0, 0, 0.3684]]}}, "notes_on_the_results": {"notes": ["The electrons settled in another state when the bands were calculated."]}, "run_times": {"this_calculation": ["VASP, vdW-DF3-opt2 single point, 16 runs: from 61 s (5 atoms, 288 k-points, light settings) to 15 min (10 atoms, 144 k-points, spin-polarised, light settings) on 16 vCPUs, summing to 87 min.", "The learned potential PET-OMat, finite-difference Hessian to precondition DFT's relaxation (5 atoms): 10 s on 4 vCPUs (AMD EPYC).", "VASP, vdW-DF3-opt2 relaxation (5 atoms, 245 k-points, 4 steps): 3.5 min on 16 vCPUs (AMD EPYC).", "VASP, vdW-DF3-opt2 single point with band energies, 2 runs (10 atoms, 256 k-points, bands at 91 k-points, spin-polarised): 11 to 12 min each on 16 vCPUs (Intel Xeon).", "Together these used 30 vCPU-hours."]}}